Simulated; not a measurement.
{"formula": "K8Pd3H8", "space_group": "C2/m", "property": "refractive index and optical absorption", "method": {"name": "r²SCAN by independent particles, moved to HSE06's gap, without excitons, local fields, phonons or spin–orbit coupling", "program": "dft", "known_error": "In our tests on 54 crystals with direct gaps over 1.2 eV, it missed the refractive index measured below the gap by 3% on average, while Abbe numbers were about a quarter too high, and absorption near the edge was often only half the measured."}, "notes": ["The onsets share the error of HSE06's gap. In our tests on nine compounds of Pd, Pt or Ir without moments, none an oxide, fluoride or chloride, HSE06 missed the measured gap by 0.3 eV on average, either way.", "Coordinates of k are in the reciprocal axes of the conventional cell."], "structure": {"cell": {"a": 20.379, "b": 5.431, "c": 7.99, "beta": 109.59}, "sites": [["K", "4i", 0.1109, 0, 0.4321], ["K", "4i", 0.1677, 0, 0.9479], ["K", "4i", 0.2895, 0, 0.7056], ["K", "4i", 0.4734, 0, 0.2254], ["Pd", "2a", 0, 0, 0], ["Pd", "4i", 0.3208, 0, 0.3116], ["H", "4i", 0.0202, 0, 0.8133], ["H", "4i", 0.2345, 0, 0.3215], ["H", "4i", 0.3221, 0, 0.0942], ["H", "4i", 0.3878, 0, 0.5138]], "relaxed_in": "r²SCAN", "starting_structure": "a calculated one from the Alexandria database"}, "values": {"refractive_index_at_long_wavelengths": 2.11, "electronic_permittivity": 4.46, "refractive_index_at_589_nm": 2.51, "refractive_index_at_589_nm_by_polarisation": {"at 27° from c": 2.48, "along b": 2.39, "at 47° from a": 2.72}, "birefringence_at_long_wavelengths": 0.179, "birefringence_at_589_nm": 0.324, "abbe_number": null, "onset_of_direct_absorption_at_1_per_μm_eV": 1.54, "onset_above_band_gap_eV": 0.01, "onset_of_direct_absorption_at_10_per_μm_eV": 2.02, "direct_absorption_at_589_nm_per_μm": 14, "efficiency_of_an_ideal_solar_cell_0.5_μm_thick_by_direct_absorption_percent": 31.1}, "ground_state": {"method": "r²SCAN", "program": "dft", "energy_above_hull_meV_per_atom": 36, "magnetic_order": "none"}, "notes_on_the_results": {"notes": ["Every transition is moved up by 0.51 eV, which makes the least direct gap 1.53 eV, as in HSE06. That is also its band gap.", "The transition across r²SCAN's least direct gap, at the zone-boundary point k = (0.5, 0.5, 0), is weak: its Kane energy 2|p|²/m is 0.48 eV, as a mean over polarisations. The first transition at that point whose mean Kane energy is 1 eV or more lies 1.32 eV higher.", "Some polarisation reaches 1 per μm at 1.53 eV, and at 1.86 eV all of them do, a spread of 0.33 eV. The first polarisation lies at 8° from a and the last nearly perpendicular to the ab plane, 89° apart.", "Up to 9 eV, the mean ε₂, smoothed by 0.1 eV, has peaks of 3.2 at 2.4 eV, 4.5 at 3.4 eV, 2.8 at 5.3 eV and 2.1 at 7.8 eV.", "Light of 589 nm lies above the direct gap, so the index there is the real part of a complex one, which we haven't tested and which can change fast with the wavelength. The mean index doesn't rise from 656 nm to 486, where it is 2.50 and 2.09, so it has no Abbe number.", "Sunlight (AM1.5G) offers 28.1 mA/cm² above the band gap of 1.53 eV, of which a film 500 nm thick on a mirror, with no reflection at its front, absorbs 27.5. With only the radiative loss of a perfect absorber with that gap, a film's efficiency would be 31.1%.", "The remaining notes are on the crystal's structure and ground state.", "At its size, the gap in r²SCAN is typically 20 to 40% too narrow, by our tests, and can be under half the real one."]}, "run_times": {"this_property": ["HSE06 single point with band energies (19 atoms, 48 k-points, bands at 3 k-points): 34 s on 32 vCPUs (Intel Xeon).", "r²SCAN single point with independent-particle optics (19 atoms, 48 k-points, 161 bands, k·p interpolation between the k-points): 71 s on 4 vCPUs (Intel Xeon).", "r²SCAN single point with independent-particle optics (19 atoms, 48 k-points, 1 k-point for the optics, 43 empty bands): 28 s on 4 vCPUs (Intel Xeon).", "Together these used 25 vCPU-minutes."]}}